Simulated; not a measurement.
{"series": "Single impacts of O at 25 eV on amorphous SiO₂, along the normal, aimed at point 1 of an evenly scattered sequence", "what_changes": "the surface's ending or coverage, and with it the atoms at the aim", "about": "These values are gathered from the members' own records, and the series may have further members that aren't given here. A pair of members is compared in the methods that have both. The methods disagree on it if two put it in opposite orders, each by more than any stated margin, and it's otherwise too close to tell if one is within that margin. Signs are counted likewise. A percentage is null where the mean size is within the margin. Agreement between methods doesn't show that they're right.", "quantities": [{"quantity": "the share of its energy that the projectile takes away, in %", "methods_and_checks": ["Each value is from one trajectory of a neutral atom into a slab at rest, by Born–Oppenheimer dynamics in VASP in the functional that is named. It hasn't been checked against measurements. The periodic cells are small, which can change what leaves and the damage. Such cells were tested against much larger ones with Ar, on a learned potential. Where either cell lost an atom off its top, both lost as many in about 70%. The counts of broken bonds differed by 28% of their mean. Bonds are judged by distance."], "members": [{"member": "a rearranged form of amorphous SiO₂ with F", "note": "In r²SCAN: The O stays, and once relaxed lies 1.2 Å beneath the host's top, bonded to 1 Si and 1 O (1.45 to 1.68 Å). Nothing leaves within 227 fs. Once relaxed, atoms of the slab that have moved by over 1 Å: 1 Si and 1 F (the deepest began 2.3 Å beneath the host's top). The furthest move is 1.79 Å. Bonds between its remaining atoms that are broken: 1 Si–F and 1 Si–O. New ones: 1 Si–O and 1 Si–F (1.72 to 1.84 Å). Its own record lists a doubt.", "r²SCAN": 0.0}, {"member": "amorphous SiO₂ with 1.4 free OH per nm²", "note": "In r²SCAN: The O hasn't left by the end, when it's 0.3 Å above the host's top, with 0.1 eV of kinetic energy. Knocked out through the back: O. The impact reaches the slab's back, so the slab wasn't relaxed. Its own record lists a doubt.", "r²SCAN": 0.0}, {"member": "amorphous SiO₂ with 4.1 Si–CH₃ per nm²", "note": "In r²SCAN: The O hasn't left by the end, when it's 5.3 Å beneath the host's top, with 1.8 eV of kinetic energy. It's hardly moving along the normal. It's then within a bond's length of 1 H. Nothing leaves within 102 fs. Loose when it was stopped, with its fate open: OH (with the projectile, 4.8 Å beneath the host's top, hardly moving along the normal). The computing time ran out before the impact was over, so the slab wasn't relaxed. The run in r²SCAN was stopped early, at 102 fs. Its own record lists a doubt."}]}, {"quantity": "the projectile's greatest depth beneath the top layer of Si atoms, in Å", "methods_and_checks": ["Each value is from one trajectory of a neutral atom into a slab at rest, by Born–Oppenheimer dynamics in VASP in the functional that is named. It hasn't been checked against measurements. That layer's height is the one above which the slab at rest has about one such atom per 30 Å²."], "members": [{"member": "a rearranged form of amorphous SiO₂ with F", "note": "Its highest Si, which is bonded to 3 O and 1 F, lies 1.1 Å above that layer, and its highest atom of any kind 2.3 Å. Its own record lists a doubt.", "r²SCAN": 0.0}, {"member": "amorphous SiO₂ with 1.4 free OH per nm²", "note": "Its highest Si, which is bonded to 4 O, lies 0.7 Å above that layer, and its highest atom of any kind 1.8 Å. Its own record lists a doubt.", "r²SCAN": -0.64}, {"member": "amorphous SiO₂ with 4.1 Si–CH₃ per nm²", "note": "In r²SCAN it was still inside the slab, and might yet have gone deeper. Its highest Si, which is bonded to 1 C and 3 O, lies 0.6 Å above that layer, and its highest atom of any kind 2.8 Å. The run in r²SCAN was stopped early, at 102 fs. Its own record lists a doubt."}]}, {"quantity": "the greatest kinetic energy of any of the slab's atoms, in eV", "methods_and_checks": ["Each value is from one trajectory of a neutral atom into a slab at rest, by Born–Oppenheimer dynamics in VASP in the functional that is named. It hasn't been checked against measurements."], "members": [{"member": "a rearranged form of amorphous SiO₂ with F", "note": "Its own record lists a doubt.", "r²SCAN": 13.69}, {"member": "amorphous SiO₂ with 1.4 free OH per nm²", "note": "Its own record lists a doubt.", "r²SCAN": 18.91}, {"member": "amorphous SiO₂ with 4.1 Si–CH₃ per nm²", "note": "The run in r²SCAN was stopped early, at 102 fs. Its own record lists a doubt."}]}, {"quantity": "the potential energy at the step with the greatest force on the projectile, in eV", "methods_and_checks": ["Single points in VASP on structures from one r²SCAN trajectory for each member, counted from the slab at rest and the projectile far away. All the methods share those structures, and what an impact leaves is partly chance, so their agreement doesn't make a jump between members a trend. No such energy has been checked against a measurement."], "members": [{"member": "a rearranged form of amorphous SiO₂ with F", "note": "Its own record lists a doubt.", "r²SCAN": 9.38, "r²SCAN+rVV10": 9.31, "PBEsol": 8.36, "RPBE": 9.54}, {"member": "amorphous SiO₂ with 1.4 free OH per nm²", "note": "Its own record lists a doubt.", "r²SCAN": 10.71, "r²SCAN+rVV10": 10.65, "PBEsol": 9.7, "RPBE": 10.96}, {"member": "amorphous SiO₂ with 4.1 Si–CH₃ per nm²", "note": "The run in r²SCAN was stopped early, at 102 fs. Its own record lists a doubt."}], "agreement": {"margin": 0.2, "all methods": {"on_each_member's_sign": {"agree": 2, "disagree": 0}, "on_each_pair's_order": {"agree": 1, "disagree": 0}}, "r²SCAN+rVV10 against r²SCAN": {"on_each_member's_sign": {"agree": 2, "disagree": 0}, "on_each_pair's_order": {"agree": 1, "disagree": 0}, "mean_difference": -0.065, "mean_absolute_difference_as_percent_of_the_mean_size": 0.6, "mean_absolute_difference_in_changes_between_members_as_percent_of_their_mean_size": 0.8}, "PBEsol against r²SCAN": {"on_each_member's_sign": {"agree": 2, "disagree": 0}, "on_each_pair's_order": {"agree": 1, "disagree": 0}, "mean_difference": -1.02, "mean_absolute_difference_as_percent_of_the_mean_size": 10.1, "mean_absolute_difference_in_changes_between_members_as_percent_of_their_mean_size": 0.8}, "RPBE against r²SCAN": {"on_each_member's_sign": {"agree": 2, "disagree": 0}, "on_each_pair's_order": {"agree": 1, "disagree": 0}, "mean_difference": 0.205, "mean_absolute_difference_as_percent_of_the_mean_size": 2.0, "mean_absolute_difference_in_changes_between_members_as_percent_of_their_mean_size": 6.8}}}]}